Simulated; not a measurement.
{"formula": "RbMg4Mn6O15", "space_group": "Im-3m", "property": "magnetic ordering temperature, exchange couplings and magnons", "method": {"name": "r²SCAN linear response, with a classical Monte Carlo", "program": "The DFT code and UppASD 6.0.2"}, "notes": ["The spins are turned slightly, with all the electrons free to relax, and the energy is mapped on E = −Σ J e·e over pairs of unit vectors, so a positive J favours parallel spins.", "The magnons are from linear spin-wave theory without anisotropy.", "The response leaves out the U with which the crystal was relaxed.", "The Curie–Weiss temperature is much rougher than an ordering temperature, and can have the wrong sign where couplings compete.", "A coupling's neighbours are the number of such pairs that an atom of its first site has, on average.", "An element's sites are numbered as they come in the structure.", "The remaining notes are on the crystal's structure and ground state.", "r²SCAN+U can choose the wrong magnetic order, or give one to a crystal that really has none."], "caution": "The crystal's structure or ground state is in some doubt; see the notes after the results.", "structure": {"cell": {"a": 8.29}, "sites": [["Rb", "2a", 0, 0, 0], ["Mg", "8c", 0.25, 0.25, 0.25], ["Mn", "12d", 0.25, 0, 0.5], ["O", "6b", 0, 0.5, 0.5], ["O", "24h", 0, 0.2697, 0.2697]], "relaxed_in": "r²SCAN+U (U = 1.7 eV on Mn)", "starting_structure": "a calculated one from the Materials Cloud three-dimensional crystals database, as copied in the data set Massive Atomic Diversity"}, "values": {"curie_temperature_K": 350, "mean_field_temperature_K": 604, "curie_weiss_temperature_K": 604, "model_keeps_the_order": true, "magnon_bandwidth_meV": 156, "spin_wave_stiffness_meV_Å2": 211, "exchange_stiffness_pJ_per_m": 6.2, "mean_spins_with_what_they_induce_μB": {"Mn": 3.5}, "chief_couplings": [{"pair": "Mn–Mn", "distance_Å": 2.93, "neighbours": 4, "J_meV": 10.5}, {"pair": "Mn–Mn", "distance_Å": 4.14, "neighbours": 2, "J_meV": 57.9}, {"pair": "Mn–Mn", "distance_Å": 5.86, "neighbours": 4, "J_meV": -0.4}]}, "ground_state": {"method": "r²SCAN+U", "program": "dft", "energy_above_hull_meV_per_atom": 0, "magnetic_order": "ferromagnetic"}, "notes_on_the_results": {"notes": ["In this calculation it is an insulator, with a gap of 0.33 eV. That is judged on a k-mesh, between whose points so narrow a gap may close. The moment on O1 (0.13 μB) counts as induced, and not as a spin. Induced moments are by Hirshfeld's partitioning.", "All of one atom's couplings add up to: Mn +156 meV. The model fades them out between 7 and 14 Å, and each sum is of the faded ones, though the chief couplings are given whole.", "In the model this order is stable against every small turn, so no spiral, canting or other order lies lower.", "The response is on a k-mesh of 125 points, with a smearing of 0.05 eV.", "The remaining notes are on the crystal's structure and ground state.", "The crystal comes out as a metal with its U, which suits insulators: a U favours moments, and an order of charges or orbitals that would open a gap can be missed."]}, "run_times": {"this_property": ["r²SCAN single point (26 atoms, 4×4×4 k-mesh, spin-polarised, light settings): 21 s on 4 vCPUs (AMD EPYC).", "r²SCAN single point with exchange couplings (26 atoms, 5×5×5 k-mesh, spin-polarised): 84 s on 16 vCPUs (Intel Xeon).", "UppASD, classical Heisenberg Monte Carlo temperature scan with the model's ground state and spin waves (6 spins and 726 couplings per cell, supercells of some thousands of spins): 2.0 min on 2 vCPUs (AMD EPYC).", "Together these used 28 vCPU-minutes."]}}